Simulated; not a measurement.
{"formula": "MgCd2Te3", "space_group": "Cc", "property": "piezoelectric response", "method": {"name": "r²SCAN+rVV10, from the Berry phases and stresses of strained cells, the Born charges and the vibrations at Γ, at 0 K, with the response to a field in r²SCAN", "program": "dft", "known_error": "In our tests of r²SCAN on three crystals like wurtzite, d₃₃ was 2 to 20% from the measured one, and a soft crystal's coefficients, or those whose electrons' and atoms' parts largely cancel, can be much further off."}, "notes": ["The coefficients are the independent ones of one domain, in Voigt's notation, with x along a and y in the plane of a and b. e is for a held strain, and d for a free crystal.", "The values leave out spin–orbit coupling.", "The remaining notes are on the crystal's structure and ground state.", "The gap in r²SCAN+rVV10 is typically 20 to 30% too narrow, by our tests.", "With spin–orbit coupling a gap in r²SCAN+rVV10 is usually too narrow, so it needn't be nearer the real one than the gap without."], "caution": "Some of these results are doubtful; see the notes after them.", "structure": {"cell": {"a": 7.946, "b": 13.766, "c": 7.953, "beta": 109.47}, "sites": [["Mg", "4a", 0, 0.0829, 0], ["Cd", "4a", 0.0007, 0.2493, 0.5018], ["Cd", "4a", 0.0013, 0.4166, 0.0012], ["Te", "4a", 0.3715, 0.0836, 0.1244], ["Te", "4a", 0.3776, 0.2522, 0.6251], ["Te", "4a", 0.3784, 0.4189, 0.1291]], "relaxed_in": "r²SCAN+rVV10", "starting_structure": "a calculated one from the Alexandria database"}, "values": {"largest_longitudinal_e_C_per_m2": 0.13, "largest_longitudinal_d_pC_per_N": 3.5, "largest_shear_d_pC_per_N": 6.2, "size_of_hydrostatic_d_pC_per_N": 0.0, "largest_longitudinal_g_mV_m_per_N": 43.2, "largest_thickness_coupling_k2_percent": 0.3, "largest_shear_thickness_coupling_k2_percent": 0.9, "largest_clamped_film_e31f_C_per_m2": 0.13, "largest_harvesting_figure_GPa": 0.2, "e_C_per_m2": {"e11": 0.09, "e12": -0.09, "e13": 0.0, "e15": 0.07, "e24": 0.07, "e26": -0.09, "e31": 0.07, "e32": 0.06, "e33": -0.13, "e35": 0.0}, "d_pC_per_N": {"d11": 2.5, "d12": -2.4, "d13": -0.1, "d15": 3.5, "d24": 4.2, "d26": -4.6, "d31": 1.7, "d32": 1.7, "d33": -3.4, "d35": 0.1}, "elastic_constants_GPa": {"C11": 62.6, "C12": 32.3, "C13": 28.7, "C22": 62.7, "C23": 28.7, "C33": 66.7, "C44": 11.5, "C55": 11.5, "C66": 15.2, "C15": 5.2, "C25": -5.3, "C35": -0.1, "C46": -5.2}}, "ground_state": {"method": "r²SCAN+rVV10", "program": "dft", "energy_above_hull_meV_per_atom": 2, "magnetic_order": "none"}, "notes_on_the_results": {"notes": ["The longitudinal e is largest in size along (x, y, z) = (0.94, 0.00, 0.33), at +0.13 C/m². Of that, −0.62 comes from the electrons with the atoms held, and +0.75 from the atoms' shifts.", "A plate's most nearly longitudinal thickness vibration has a coupling k² of up to 0.3%, with the plate's normal along (x, y, z) = (0.94, 0.00, 0.33). Along it, the static permittivity with the cell held is 9.1, and the stiffness against stretching is 66 GPa. A shear thickness vibration's k² is up to 0.9%, with the normal along b. Its motion is along (x, y, z) = (0.82, 0.00, −0.58), with an e of 0.12 C/m² in size and a stiffness at zero field of 18.9 GPa. The static permittivity along that normal is 9.2.", "In a film that its substrate holds in the plane, the transverse coefficient e₃₁,f, which is the charge on its faces for a stretch in the plane, is up to 0.13 C/m² in size, with the film's normal along (x, y, z) = (−0.45, 0.82, 0.35). With that normal, e₃₁,f is −0.13 C/m² for a stretch along (x, y, z) = (−0.21, −0.48, 0.85), against −0.12 for one across that. Of the −0.13, +0.58 comes from the electrons with the atoms held, and −0.71 from the atoms' shifts. The harvesting figure e₃₁,f²/ε is up to 0.2 GPa, with the normal along (x, y, z) = (−0.45, 0.82, 0.35), where the film's relative permittivity is 9.2.", "In size, the largest longitudinal d is 3.5 pC/N, along (x, y, z) = (0.94, 0.00, 0.33). The largest voltage coefficient g of a plate with electrodes on its faces, which is d over the free crystal's permittivity, both along its normal, is 43.2 mV m/N, along (x, y, z) = (0.94, 0.00, 0.33). The largest shear coefficient of any cut is 6.2 pC/N in size, with the field along b, and the shear in a plane that contains the field. The hydrostatic coefficient, which is the polarisation that an equal pressure on all sides gives, is 0.0 pC/N in size.", "The electrons' and the atoms' parts largely cancel, so e and the figures that follow from it are rough."]}, "run_times": {"this_property": ["r²SCAN+rVV10 finite-difference Γ-point phonons with their ground state (12 atoms, 36 k-points): 8.2 min on 4 vCPUs (Intel Xeon 6975P-C).", "r²SCAN DFPT permittivity and Born charges with their ground state (12 atoms, 36 k-points, 180-point k-mesh for the density and further k-points of its own for the field's response): 9 s on one H100 GPU.", "r²SCAN+rVV10 single point with Berry-phase polarisation, 9 runs (12 atoms, 5×5×5 k-mesh): 74 s to 2.0 min each on 16 vCPUs (AMD EPYC), summing to 14 min.", "Together these used 4.3 vCPU-hours and 9 s of an H100."]}}